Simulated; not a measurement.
{"formula": "Ca2Pd2Ga3", "space_group": "C2/m", "property": "optical response and colour of a metal", "method": {"name": "r²SCAN", "program": "dft", "known_error": "In our tests on 21 metals, its reflectance near 633 nm missed the measured one by 4 percentage points in the median, but by 19 to 28 in copper, TiN and AuAl₂, and in an earlier test by 38 in VN."}, "notes": ["The spectrum is that of independent particles, without local fields or spin–orbit coupling. The free electrons' damping isn't calculated, but taken as 0.1 eV. The transitions between bands are smeared by 0.1 eV, and their lifetimes, which would smooth peaks and dips, are left out.", "A reflectance is a flat surface's at normal incidence, and the colour is that of its mirror reflection in daylight. They and ε are means over polarisations. The film is free-standing and has that mean ε, and the sunlight is AM1.5G. The sphere is far smaller than the wavelength, and a value for a range is a mean over photon energy.", "The lowest plasmon is taken as the first energy at which ε₁ rises through zero with an ε₂ under 2, or under 5 if that zero is sharp. The strongest peak of energy loss can lie far higher. Over 8 eV ε₁ often grazes zero, so the plasmon can be many eV wide, and another zero could have counted. Its energy hasn't been tested against measurement."], "structure": {"cell": {"a": 10.429, "b": 4.148, "c": 7.268, "beta": 117.06}, "sites": [["Ca", "4i", 0.3589, 0, 0.2347], ["Pd", "4i", 0.3729, 0, 0.7973], ["Ga", "2a", 0, 0, 0], ["Ga", "4i", 0.1456, 0, 0.4443]], "relaxed_in": "r²SCAN", "starting_structure": "a calculated one from the Alexandria database"}, "values": {"unscreened_plasma_energy_of_free_electrons_eV": 4.29, "least_unscreened_plasma_energy_over_polarisations_eV": 3.48, "polarisation_of_plasmon_and_onset": "in the direction in which the crystal conducts best", "lowest_plasmon_eV": 12.93, "interband_onset_eV": null, "reflectance_percent": {"450 nm": 51, "550 nm": 56, "633 nm": 55, "650 nm": 55}, "permittivity_at_633_nm": {"ε1": -3.6, "ε2": 16}, "interband_ε2": {"0.5 eV": 63, "0.75 eV": 46, "1 eV": 29, "1.25 eV": 21, "1.5 eV": 19, "2 eV": 16, "3 eV": 8.8, "5 eV": 5.5}, "plasmonic_quality_−ε1/ε2_at_633_nm": 0.23, "colour_CIELAB": {"L*": 79, "a*": 0, "b*": 4, "C*": 4}, "sunlight_absorbed_by_an_opaque_piece_percent": 39, "daylight_through_a_10_nm_film_percent": 31, "width_of_hyperbolic_range_eV": 0.0, "absorption_of_a_small_sphere_in_water_um2_per_um3": {"400 to 700 nm": 23, "700 to 1350 nm": 6.5}, "mean_interband_ε2_from_800_to_2500_nm": 33}, "ground_state": {"method": "r²SCAN", "program": "dft", "energy_above_hull_meV_per_atom": 21, "magnetic_order": "none"}, "notes_on_the_results": {"notes": ["The free electrons' plasma energy is 4.29 eV (5.0 along b, 4.2 nearly perpendicular to the ab plane and 3.5 at 6° from a). The plasmon is given for light polarised in the direction in which the crystal conducts best. That polarisation's ε₁ first rises through zero at 4.64 eV, but with an ε₂ of 5.6 that is too damped to count as a plasmon. The lowest zero that is sharp, or has little loss, is the plasmon at 12.93 eV.", "For light polarised in the direction in which the crystal conducts best, the ε₂ of the transitions between bands is already over 1 at 0.3 eV, the lowest energy that is looked at, so no onset is given. A clear window, in which it stays under 1 just above the plasmon, is looked for only where the plasmon lies under 5 eV.", "At 633 nm, depending on the polarisation, the reflectance runs from 52 to 61%, a contrast of 8 points by the unrounded values.", "The absorption of a small sphere of it in water has no strong, clear peak between 0.5 and 5 eV, but rises to 79 μm² per μm³ by 5 eV. The sphere's plasmon needs ε₁ near −3.5 and a small ε₂.", "From 3.07 eV to 6.59 eV, ε₁ is negative for one polarisation and positive for another, and that is the widest of several such stretches. But to count as hyperbolic it has to be larger in size than ε₂ in both, and no such range is 0.05 eV wide. Within that stretch it comes nearest at 3.96 eV, where ε is −3.5 + 6.8i at 51° from a and 1.5 + 6.7i at 24° from c."]}, "run_times": {"this_property": ["r²SCAN single point with independent-particle optics (7 atoms, 450 k-points, 110 bands, k·p interpolation between the k-points): 2.6 min on 4 vCPUs (AMD EPYC)."]}}